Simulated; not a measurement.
{"formula": "CsAgMnSe2", "space_group": "I-4m2", "property": "magnetocrystalline anisotropy and orbital moments", "method": {"name": "r²SCAN with spin–orbit coupling, in the projected form, by second variation", "program": "dft", "known_error": "On insulators with first-row d³ or high-spin d⁵ ions in our tests, it missed the measured anisotropy by up to 0.35 meV per magnetic atom. On eight of those in the DFT code, second variation missed by up to 0.13 meV, which was half of that crystal's measured value, and gave the wrong sign for one with a tiny anisotropy. r²SCAN has no unique form for spins that can tilt. On 60 random magnets with small cells, in the DFT code but with older PAW data and coarser k-meshes, the spin–orbit part in its multicollinear form, which we trust less, differed from the projected form's by a median of 21%, and had the other sign for 6. In the projected form, second variation came within 10% of self-consistent runs for 56 of the 58 of those that had both."}, "notes": ["In the calculated order, spins are opposed in all of the Mn–Mn pairs at 4.29 Å and in none at 6.07 Å. The real crystal's pattern can be another.", "The anisotropy is for 0 K, and includes the dipolar energy. We haven't tested the orbital moments against measurements.", "The remaining notes are on the crystal's structure and ground state.", "Without a U, the gap in r²SCAN+rVV10 of a compound with moments on an open d shell can be several times too narrow.", "r²SCAN+rVV10 can choose the wrong magnetic order, or give one to a crystal that really has none."], "caution": "Some of these results are doubtful; see the notes after them.", "values": {"anisotropy_constant_MJ_per_m3": 0.028, "anisotropy_energy_meV_per_magnetic_atom": 0.024, "easy_axis": "c", "hard_axis": "[110]", "direction_is_clear_of_the_known_error": false, "orbital_moments_μB": {"spins along c": {"Mn": 0.014}, "spins along [1 −1 0]": {"Mn": 0.014}}}, "structure": {"cell": {"a": 4.29, "c": 14.689}, "sites": [["Cs", "2a", 0, 0, 0], ["Ag", "2c", 0, 0.5, 0.25], ["Mn", "2d", 0, 0.5, 0.75], ["Se", "4e", 0, 0, 0.3549]], "relaxed_in": "r²SCAN+rVV10", "starting_structure": "a guess, made by putting other elements into another crystal's structure, and relaxing or resizing it with learned potentials"}, "ground_state": {"method": "r²SCAN+rVV10", "program": "dft", "energy_above_hull_meV_per_atom": 11, "magnetic_order": "antiferromagnetic"}, "notes_on_the_results": {"notes": ["Spin–orbit coupling is added to the collinear state by second variation. In r²SCAN the spin moments within atomic spheres are Mn ±4.29 μB. Without spin–orbit coupling, and on a rough k-mesh, the gap is about 2.0 eV.", "The easiest direction comes out as c. Spins along [1 −1 0] cost 0.0236 meV per magnetic atom more, and along [110], the hardest, 0.0268. The barrier between the first two is K = 0.0279 MJ/m³, to within about 0.0002 from the k-points and their smearing. K is less than semilocal functionals usually miss by in an insulator, so which direction is easier isn't settled. The order has less symmetry than the crystal, and this is for the domain whose spins are reversed by the shortest step along [1 −1 1] and kept by that along [111].", "In meV per magnetic atom, the energy along [1 −1 0] less that along c is made of −0.0024 from spin–orbit coupling in second variation and +0.0260 from the dipolar fields between the atoms (without a sample's shape). Half the change in each element's spin–orbit energy is Cs +0.0020, Ag −0.0617, Mn +0.0009, Se +0.0567. That splits what two elements cause together equally between them, and would add up to the first part if second order were exact.", "Orbital moments are means over a site's atoms, projected on orthogonalised (Löwdin) atomic orbitals, in second variation, and positive where parallel to the atom's spin.", "The elements' parts nearly cancel, so second variation may be far off a self-consistent result.", "The dipolar part is summed over the spin density of the run without spin–orbit coupling. It leaves out each atom's field on itself, taking an atom to be all the points that lie nearest to it. With touching spheres as the atoms, it would be +0.0272 meV per magnetic atom, in place of +0.0260.", "In its projected form, r²SCAN sees the spin density only along the direction that is being tested, so a tilt of the spins away from that direction has no exchange field.", "The finest k-mesh has 288 points, with a smearing of 0.05 eV. The directions are compared by their free energies at that smearing. The PAW data and the cutoff, of 528 eV, are the defaults of the DFT code."]}, "run_times": {"this_property": ["r²SCAN single point (10 atoms, 36 k-points, spin-polarised): 14 s on 4 vCPUs (Intel Xeon).", "NumPy and SciPy, dipolar sum over the spin density: 6 s on 4 vCPUs (Intel Xeon).", "r²SCAN single point with force-theorem magnetic anisotropy, continued from the converged state, 2 runs (10 atoms, 36 k-points, spin-polarised): 38 s and 1.8 min (288-point k-mesh for the non-self-consistent bands) on 4 vCPUs (Intel Xeon).", "Together these used 11 vCPU-minutes."]}}